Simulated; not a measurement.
{"formula": "BaAu4Sb4", "space_group": "P4_2/n", "property": "Mössbauer parameters", "of": {"nucleus": "197Au"}, "method": {"name": "r²SCAN+rVV10", "program": "dft", "known_error": "Those of linear gold(I) were 11 to 38% too small, and those of square-planar gold(III) up to 1.9 mm/s off, most of all where the measured one is near zero."}, "notes": ["Spin–orbit coupling is left out, which can move the gradients at and beside Au and Sb. In our tests it moved some heavy elements' by next to nothing, and Bi's in Bi₂Se₃ by over half.", "Where the asymmetry is near 1, the signs and Vzz's axis say little."], "values": {"sites": {"Au": {"isomer_shift_mm_per_s": null, "quadrupole_splitting_mm_per_s": 3.0, "Vzz_1e21_V_per_m2": 25.1, "asymmetry": 0.91, "Vzz_axis": "at right angles to c"}}}, "structure": {"origin_choice": 2, "cell": {"a": 9.08, "c": 5.802}, "sites": [["Ba", "2a", 0.25, 0.25, 0.25], ["Au", "8g", 0.0389, 0.6193, 0.146], ["Sb", "8g", 0.0956, 0.6144, 0.6394]], "relaxed_in": "r²SCAN+rVV10", "starting_structure": "a calculated one from the Alexandria database"}, "ground_state": {"method": "r²SCAN+rVV10", "program": "dft", "energy_above_hull_meV_per_atom": 108, "magnetic_order": "none"}, "notes_on_the_results": {"notes": ["The parameters are for atoms at rest. Velocities are for the γ ray of 77.3 keV. The splitting has the sign of eQVzz, for the ground level's tabulated quadrupole moment Q of +547 mb (Stone, IAEA, INDC(NDS)-0833, 2021).", "At Au the isomer shift comes out as +2.44 mm/s.", "By Löwdin's projections in the DFT code, Au's d orbitals hold 9.67 electrons, and dxy + dx²−y² − (dxz + dyz)/2 − dz² is −0.10, with z along the axis of Vzz. These counts move charge from anions to cations, so they compare only between sites with like neighbours, and to about 0.03 electron. A positive imbalance makes Vzz more positive, but uneven p orbitals, which aren't counted, often outweigh it.", "The isomer shift is against a source in Pt, from the density at the nucleus by a straight line that is fitted to the measured shifts of 12 sites. It misses those by nearly a fifth of their range, so the shift isn't given as a value."]}, "run_times": {"this_property": ["r²SCAN+rVV10 single point with electric field gradients (18 atoms, 400 k-points): 2.4 min on 4 vCPUs (Intel Xeon).", "r²SCAN+rVV10 single point with electric field gradients on a coarser k-mesh as a check (18 atoms, 180 k-points): 24 s on 4 vCPUs (AMD EPYC).", "r²SCAN+rVV10 single point (18 atoms, 180 k-points): 23 s on 16 vCPUs (AMD EPYC).", "Together these used 17 vCPU-minutes."]}}